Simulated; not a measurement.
{"formula": "Sc3Ru3GeP2", "space_group": "P-62m", "property": "plasma frequency and Fermi velocity", "method": {"name": "r²SCAN", "program": "The DFT code and BoltzTraP2 26.3.1", "known_error": "In our tests on 28 metals, its plasma frequencies missed the measured ones by 13% in the median and were mostly too high, most of all in the magnets Fe and FeSn, at 1.7 and 2.6 times the measured."}, "notes": ["BoltzTraP2 interpolated the bands from 140 irreducible k-points. The sums over the Fermi surface are at 300 K, without spin–orbit coupling. The plasma frequency is Drude's, unscreened. All electrons are taken to have one mean free path λ, which isn't calculated. Correlations that make electrons heavier are left out."], "caution": "Some of these results are doubtful; see the notes after them.", "structure": {"cell": {"a": 6.602, "c": 3.665}, "sites": [["Sc", "3f", 0.4151, 0, 0], ["Ru", "3g", 0.7476, 0, 0.5], ["Ge", "1a", 0, 0, 0], ["P", "2d", "1/3", "2/3", 0.5]], "relaxed_in": "r²SCAN", "starting_structure": "a calculated one from the Open Quantum Materials Database"}, "values": {"plasma_frequency_eV": 3.88, "rms_fermi_velocity_1e5_m_per_s": 5.81, "resistivity_times_mean_free_path_1e-16_ohm_m2": 20.0, "lowest_plasma_frequency_eV": 1.34, "highest_plasma_frequency_eV": 6.44, "resistivity_times_mean_free_path_along_best_axis_1e-16_ohm_m2": 7.53, "resistivity_times_mean_free_path_along_worst_axis_1e-16_ohm_m2": 116}, "ground_state": {"method": "r²SCAN", "program": "dft", "energy_above_hull_meV_per_atom": 0, "magnetic_order": "none"}, "notes_on_the_results": {"notes": ["The plasma frequency is 1.34 eV in the ab plane and 6.44 along c, with a root mean square of 3.88. On their own k-mesh, these sums have 0.26 states per eV and atom at the Fermi level.", "The resistivity times λ is 116 × 10⁻¹⁶ Ω m² in the ab plane and 7.53 along c, with a harmonic mean of 20.0.", "Its free electrons move almost only along one direction. Such a metal often opens a gap by a Peierls distortion, which needs a larger cell or less symmetry than the relaxation allows."]}, "run_times": {"this_property": ["r²SCAN single point with band energies, 2 runs (9 atoms, 396 k-points): 22 s (bands at 56 k-points) and 31 s (bands at 140 k-points) on 4 vCPUs (AMD EPYC).", "r²SCAN single point with band energies (9 atoms, 396 k-points, bands at 320 k-points): 16 s on 16 vCPUs (AMD EPYC).", "BoltzTraP2, band interpolation and Boltzmann transport, 2 runs (9 atoms, 5 bands): 3 s (56 irreducible k-points) and 4 s (140 irreducible k-points) on 4 vCPUs (AMD EPYC).", "Together these used 8.3 vCPU-minutes."]}}